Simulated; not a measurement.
{"formula": "LaNb7O12", "space_group": "P2_1/c", "property": "point defect", "of": {"defect": "Cl on O's site", "site": ["O", "2a", 0, 0, 0]}, "method": {"name": "r²SCAN supercell at one k-point, searched from several starting structures in PBEsol, relaxed in VASP, given its energies by single points in our DFT code, corrected for its size, and set against HSE06's band edges", "program": "VASP 6.6.1 for the supercells' structures, with our DFT code for their energies, our DFT code for the band edges and the permittivity, and pydefect 0.10.1 for the correction", "known_error": "Twenty donors' levels were 0.15 eV from measured ones on average, but the seven deeper than 0.1 eV were 0.4 off and the worst 1.4; formation energies were 0.5 eV off for Schottky and Frenkel pairs, nearly all in halides, and a like calculation of neutral oxygen vacancies was 0.8 eV off. All those tests but the oxygen vacancies' had VASP's energies for the supercells, and not our DFT code's. The cells weren't relaxed again in our DFT code, which would usually change the energies only slightly."}, "notes": ["Cl₂ and O₂ are taken as no richer than at 1000 K and 1 bar, and all else is at 0 K.", "Only the nearest neighbours are listed, so longer bonds may be left out."], "caution": "Some of these results are doubtful; see the notes after them.", "values": {"host_band_gap_eV": 1.21, "stable_charges": [1, 0], "further_charges_may_be_stable": true, "transition_levels": [{"charges": "+1/0", "above_valence_band_eV": null, "below_conduction_band_eV": null}], "formation_energy_with_fermi_level_at_valence_band_top_eV": {"+1": 0.58, "0": null}, "formation_energy_with_fermi_level_in_mid_gap_eV": 1.19, "growth_for_these_energies": {"favours_the_defect": "most", "chemical_potentials_from_elements_at_0_K_eV": {"Cl": -2.2, "O": -4.06}, "in_equilibrium_with": ["solid Nb₂O₃ (structure by analogy)", "solid LaCl₃ from the Materials Project", "solid NbO from the Materials Project"]}}, "structure": {"cell": {"a": 10.797, "b": 9.226, "c": 10.341, "beta": 104.35}, "sites": [["La", "4e", 0.3335, 0.017, 0.0508], ["Nb", "4e", -0.0001, 0.1146, 0.8398], ["Nb", "4e", 0.1489, 0.6273, 0.9613], ["Nb", "4e", 0.1553, 0.1254, 0.6176], ["Nb", "4e", 0.2799, 0.1159, 0.4075], ["Nb", "4e", 0.2824, 0.6235, 0.2324], ["Nb", "4e", 0.4118, 0.6343, 0.0319], ["Nb", "4e", 0.419, 0.1192, 0.6846], ["O", "2a", 0, 0, 0], ["O", "2c", 0, 0, 0.5], ["O", "4e", 0.0043, 0.2323, 0.6839], ["O", "4e", 0.1363, 0.741, 0.621], ["O", "4e", 0.1388, 0.5056, 0.7839], ["O", "4e", 0.1508, 0.0089, 0.7937], ["O", "4e", 0.1508, 0.236, 0.9541], ["O", "4e", 0.2809, 0.7291, 0.4208], ["O", "4e", 0.2912, 0.2313, 0.2206], ["O", "4e", 0.4139, 0.7304, 0.6873], ["O", "4e", 0.4238, 0.2491, 0.0186], ["O", "4e", 0.4292, 0.502, 0.3562], ["O", "4e", 0.4309, 0.5007, 0.8621]], "relaxed_in": "r²SCAN", "starting_structure": "a calculated one from the Materials Project"}, "ground_state": {"method": "r²SCAN", "program": "our DFT code", "energy_above_hull_meV_per_atom": 0, "magnetic_order": "none"}, "notes_on_the_results": {"notes": ["Charges from +1 to −1 were calculated, in a supercell of 80 atoms whose images lie 9.2 Å apart. There, at one mean-value k-point, away from Γ, VASP relaxed nine defect structures with PBEsol, and then, with r²SCAN, the best at each charge that the defect held. A relaxation stops, often at its first step in the second functional, once it is predicted to gain under 4 meV more in the first or 8 meV in the second, and that gain is counted. One that runs out of steps may have up to 50 meV left. The size correction (after Kumagai and Oba) uses a static permittivity of 24 to 39 by axis. Of three sites it is on the one that is lowest at a charge of +1, by 0.76 and 2.31 eV in PBEsol. Its other charges were started only there, and on another site its levels may differ. Of the 13 sites that O has, only three were calculated.", "Aligned by the mean electrostatic potential, HSE06's valence-band top lies 0.33 eV below r²SCAN's, and its conduction-band bottom 0.26 eV above r²SCAN's, whose gap is 0.61 eV with the supercell's settings. Unless it is said below, a deep level stays put while those edges move, so its depth changes by that edge's shift.", "The formation energies and levels are from single points in our DFT code with r²SCAN, at the same k-point, on the structures that VASP relaxed: the perfect cell's and the defect's at a charge of +1. The elements' energies are our DFT code's too, as the chemical potentials are. The structures, the spins, the orbitals that decide which states count and the band masses are VASP's. So are r²SCAN's own gap and band edges above.", "The level (+1/0) isn't settled: at a charge of 0, not every starting structure settled in the search for a distortion that traps its electron. It isn't known whether the defect can turn negative.", "At a charge of +1, it has 2 Nb at 2.39 Å and 4 O at 2.87 Å, where O had 2 Nb at 1.96 Å and 4 O at 2.79 to 2.83 Å.", "At a charge of −1 the extra electrons spread widely from each of the search's usual starting structures that settled in PBEsol, whose conduction band lies too low. So three distorted starting structures were relaxed again at a k-point where that band lies 0.13 eV higher. None gave a settled structure with those electrons localised in the gap. A DX centre isn't ruled out.", "These further numbers aren't settled. With a calculated band mass of 3.1 free-electron masses, a hydrogen-like model would bind the electron at a charge of 0 by roughly 0.043 eV.", "These numbers aren't settled, and are only for information. With the Fermi level at the valence-band top, the formation energy came out at 1.75 eV or less at a charge of 0. A bound isn't a run's energy, but that of the next charge with a weakly bound carrier added.", "The remaining notes are on the crystal's structure and ground state.", "At its size, the gap in r²SCAN is typically 20 to 40% too narrow, by our tests, and can be under half the real one."]}, "run_times": {"this_property": ["Our DFT code, r²SCAN single point, 3 runs (80 atoms): from 24 s (1 k-point) to 94 s (12 k-points) on 4 vCPUs (Intel Xeon), summing to 2.4 min.", "Our DFT code, HSE06 single point (80 atoms, 6 k-points): 5.6 min on 32 vCPUs (AMD EPYC).", "Our DFT code, r²SCAN single point with band energies (80 atoms, 24 k-points, bands at 4 k-points): 76 s on 4 vCPUs (Intel Xeon 6975P-C).", "Our DFT code, r²SCAN DFPT Γ-point phonons, permittivity and Born charges with their ground state (80 atoms, 36 k-points, further k-points of its own for the field's response): 46 s on one H100 GPU.", "pydefect, finite-size charge corrections, 8 runs: 2 to 3 s each on 4 vCPUs, summing to 17 s.", "Its runs, timed or not, include those on the perfect crystal, and any on an element, but not those behind its hull of competing phases."]}}